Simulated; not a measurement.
{"formula": "Sr2Pd3Zn4Al", "space_group": "P-4m2", "property": "electric field gradients and quadrupole couplings", "method": {"name": "r²SCAN", "program": "our DFT code", "known_error": "In our tests on 74 crystals, 83 quadrupole couplings of various elements lay typically 10% from the measured ones, and within 25% four times in five, though small ones can be far off."}, "notes": ["The gradients are for atoms at rest. Vzz is the tensor's principal value of largest size. A coupling is the size of eQVzz/h, for the isotope's tabulated quadrupole moment Q (Stone, IAEA, INDC(NDS)-0833, 2021). A site's number counts its element's sites in the structure's order."], "caution": "Some of these results are doubtful; see the notes after them.", "structure": {"cell": {"a": 4.23, "c": 11.087}, "sites": [["Sr", "2g", 0, 0.5, 0.2552], ["Pd", "1a", 0, 0, 0], ["Pd", "2g", 0, 0.5, 0.6302], ["Zn", "1c", 0.5, 0.5, 0.5], ["Zn", "1d", 0, 0, 0.5], ["Zn", "2g", 0, 0.5, 0.8635], ["Al", "1b", 0.5, 0.5, 0]], "relaxed_in": "r²SCAN", "starting_structure": "a calculated one from the Alexandria database"}, "values": {"sites": {"Sr": {"Vzz_1e21_V_per_m2": 2.13, "asymmetry": 0.01, "isotope": "87Sr", "quadrupole_coupling_size_MHz": 15.7, "highest_NQR_line_MHz": 2.62}, "Pd1": {"Vzz_1e21_V_per_m2": 2.47, "asymmetry": 0.0, "isotope": "105Pd", "quadrupole_coupling_size_MHz": 39.4, "highest_NQR_line_MHz": 11.8}, "Pd2": {"Vzz_1e21_V_per_m2": -6.71, "asymmetry": 0.02, "isotope": "105Pd", "quadrupole_coupling_size_MHz": 107, "highest_NQR_line_MHz": 32.1}, "Zn1": {"Vzz_1e21_V_per_m2": 1.12, "asymmetry": 0.0, "isotope": "67Zn", "quadrupole_coupling_size_MHz": 3.3, "highest_NQR_line_MHz": 0.989}, "Zn2": {"Vzz_1e21_V_per_m2": 0.92, "asymmetry": 0.0, "isotope": "67Zn", "quadrupole_coupling_size_MHz": 2.72, "highest_NQR_line_MHz": 0.815}, "Zn3": {"Vzz_1e21_V_per_m2": -3.1, "asymmetry": 0.08, "isotope": "67Zn", "quadrupole_coupling_size_MHz": 9.15, "highest_NQR_line_MHz": 2.74}, "Al": {"Vzz_1e21_V_per_m2": -0.9, "asymmetry": 0.0, "Vzz_axis": "along c", "isotope": "27Al", "quadrupole_coupling_size_MHz": 3.2, "highest_NQR_line_MHz": 0.961}}}, "ground_state": {"method": "r²SCAN", "program": "our DFT code", "energy_above_hull_meV_per_atom": 75, "magnetic_order": "none"}, "notes_on_the_results": {"notes": ["At Al, a coarser mesh of k-points changes the gradient by 8%.", "By Löwdin's projections, Al's p orbital along the axis of Vzz holds 0.99 electrons, and the two across it 0.87 each on average. These counts move charge from anions to cations, so they compare only between sites with like neighbours, and to about 0.03 electron. In our tests an imbalance of under 0.2 electron followed the gradient poorly.", "The gradient at Pd1 and Pd2 is what is left of large parts that cancel. In our repeats of gradients over 0.3 × 10²¹ V/m² that passed our other checks, our DFT code's and VASP's sizes differed by over a quarter at 3 of 36 sites of Pd and 12 of 55 of Pt.", "At Sr, Pd1, Pd2, Zn1, Zn2 and Zn3, a coarser mesh of k-points may change the gradient by up to a quarter, or by 0.04 × 10²¹ V/m² where it is small."]}, "run_times": {"this_property": ["Our DFT code, r²SCAN single point with electric field gradients, 2 runs (10 atoms): 28 s (968 k-points) and 43 s (1,960 k-points) on 16 vCPUs (Intel Xeon).", "Our DFT code, r²SCAN single point (10 atoms, 432 k-points): 74 s on 4 vCPUs (Intel Xeon).", "Together these used 24 vCPU-minutes."]}}